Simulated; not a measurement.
{"formula": "Ca12Al14O33", "space_group": "I-4", "property": "the phonon spectrum, its stability, and the vibrational entropy and zero-point energy", "method": {"name": "harmonic phonons, starting from the crystal as relaxed in r²SCAN", "program": "dft", "settings": {"functional": "r2SCAN"}, "run_in": "r²SCAN", "as_run": ["Harmonic phonons with r²SCAN, by frozen waves at 2 distinct wavevectors, interpolated by phonopy from a superlattice that is at least 11 Å across. The LO–TO splitting is from Born charges and ε∞ found by perturbation theory with r²SCAN."], "by_quantity": ["standard entropy: r²SCAN, harmonic, at 298 K", "heat capacity: r²SCAN, harmonic, at constant volume, at 298 K", "highest phonon at Γ without LO–TO splitting: r²SCAN, harmonic"], "in_general": "Force constants come from frozen waves, after relaxing the crystal again if the functional is another, and the LO–TO splitting from Born charges. Anharmonicity is left out, so a structure that heat keeps stable can have imaginary modes. Soft modes depend strongly on the cell, and therefore on the functional. Nine in ten simple crystals' entropies lie within 6% of measured ones (76 tests; CRC Handbook; Robie and Hemingway, 1995). The DFT code gives the forces and Born charges. Our own scripts find the force constants and frequencies at the calculated wavevectors. phonopy interpolates between them, and the scripts sum over its modes.", "caveats": ["The real crystal has an extra oxide ion in a sixth of its cages, at random. This is an ordered model of it."]}, "notes": ["Harmonic phonons with r²SCAN, by frozen waves at 2 distinct wavevectors, interpolated by phonopy from a superlattice that is at least 11 Å across. The LO–TO splitting is from Born charges and ε∞ found by perturbation theory with r²SCAN.", "Dispersion: the lowest and highest modes' frequencies in cm⁻¹ along three lines from Γ, in the reciprocal axes of the conventional cell, up to the wave that doubles the primitive cell. A point with * is interpolated. At ζ = 0 the modes have the field of a long wave along that line."], "values": {"has_no_imaginary_phonon_by_r²SCAN": true, "lowest_optical_phonon_at_Γ_(negative_if_imaginary)_by_r²SCAN_in_cm⁻¹": 38, "highest_phonon_at_Γ_without_the_LO_shift_by_r²SCAN_in_cm⁻¹": 933, "lowest_phonon_among_the_waves_that_double_the_cell_(negative_if_imaginary)_by_r²SCAN_in_cm⁻¹": 58, "most_imaginary_phonon_(negative_or_0_if_there_is_none)_by_r²SCAN_in_cm⁻¹": 0, "top_of_the_phonon_spectrum_by_r²SCAN_in_cm⁻¹": 935, "mean_phonon_frequency_by_r²SCAN_in_cm⁻¹": 417, "ratio_of_the_lowest_phonon_gap's_upper_edge_to_its_lower_(1_if_there_is_no_gap)_by_r²SCAN": 1.01, "zero-point_energy_by_r²SCAN_in_meV_per_atom": 77.6, "vibrational_entropy_at_298_K_by_r²SCAN_in_J/(K·mol_of_atoms)": 17.1, "harmonic_heat_capacity_at_298_K_by_r²SCAN_in_J/(K·mol_of_atoms)": 17.7}, "structure": {"cell": {"a": 12.002, "c": 11.903}, "sites": [["Ca", "4e", 0, 0, 0.3213], ["Ca", "4f", 0, 0.5, 0.5144], ["Ca", "8g", 0.1113, 0.2468, 0.1227], ["Ca", "8g", 0.1352, 0.7543, 0.6232], ["Al", "2a", 0, 0, 0], ["Al", "2c", 0, 0.5, 0.25], ["Al", "8g", 0.0165, 0.7692, 0.8567], ["Al", "8g", 0.0181, 0.7304, 0.3925], ["Al", "8g", 0.1259, 0.2504, 0.6256], ["O", "2b", 0, 0, 0.5], ["O", "8g", 0.0353, 0.192, 0.7232], ["O", "8g", 0.0373, 0.308, 0.5249], ["O", "8g", 0.058, 0.5972, 0.3411], ["O", "8g", 0.0594, 0.8932, 0.9207], ["O", "8g", 0.0675, 0.3181, 0.9364], ["O", "8g", 0.0691, 0.1938, 0.3068], ["O", "8g", 0.1473, 0.7114, 0.816], ["O", "8g", 0.1534, 0.7797, 0.4273]], "relaxed_in": "r²SCAN", "starting_structure": "a calculated one from the Alexandria database"}, "notes_on_the_results": {"notes": ["Stability: no mode is imaginary at the wavevectors that were calculated, and the interpolation finds none between them, though it can miss a weak instability to a uniform strain.", "At Γ the optical modes are at 38 (×2), 71, 75 (×2), 102, 123 (×2), 136 (×2), 137, 142, 146, 153 (×2), 156, 156, 159 (×2), 160, 162, 170 (×2), 170, 176, 178 (×2), 181, 182, 185, 186 (×2), 187, 190, 194 (×2), 206 (×2), 210, 211, 216 (×2), 220, 226 (×2), 235, 238 (×2), 239, 241, 247, 250, 252, 253 (×2), 263 (×2), 263, 264, 267 (×2), 270, 272, 274 (×2), 275, 280, 283 (×2), 285, 294 (×2), 295, 299, 306, 309 (×2), 313, 316, 319 (×2), 326, 337, 340 (×2), 346, 348, 350 (×2), 353, 360 (×2), 363, 380, 384 (×2), 390, 391, 401 (×2), 405, 411, 411, 413 (×2), 418, 420 (×2), 423, 435, 441 (×2), 442, 442, 449, 457 (×2), 508 (×2), 516, 519, 520, 543, 561, 574 (×2), 576, 579, 589 (×2), 597, 608 (×2), 610, 621, 621 (×2), 632, 636, 644, 653 (×2), 773, 782 (×2), 784, 816, 816 (×2), 821, 826 (×2), 826, 838 (×2), 846, 854, 855, 856 (×2), 857, 879, 887, 888 (×2), 889, 895, 900 (×2), 918, 920, 930 (×2) and 933 cm⁻¹. That is without the field of a longitudinal wave, with which the highest is 935 cm⁻¹. No mode elsewhere is higher.", "On the zone's boundary, where a wave doubles the cell, the lowest mode at each point is 58 cm⁻¹ at q = (0, 0, 1). The softest has 79% of its kinetic energy on O and 18% on Ca, and moves the atoms mostly perpendicular to c. O moves furthest. Here q is in the reciprocal axes of the conventional cell.", "Branches, with each element's share of their kinetic energy: 120 from 0 to 492 cm⁻¹ (53% O, 30% Ca, 17% Al); 6 from 498 to 544 cm⁻¹ (60% O, 38% Al); 19 from 555 to 658 cm⁻¹ (53% Al, 46% O); 4 from 773 to 798 cm⁻¹ (61% O, 39% Al); 14 from 810 to 861 cm⁻¹ (70% O, 30% Al); 14 from 879 to 935 cm⁻¹ (78% O, 21% Al). The widest gap between them spans 115 cm⁻¹. The lowest gap runs from 492 to 498 cm⁻¹, and the frequency of its upper edge is 1.01 times that of its lower edge.", "The mean frequency is 417 cm⁻¹. By element it is 218 for Ca, 494 for Al and 457 for O. At 298 K the root-mean-square displacement along one axis, averaged over all directions, is 0.086 Å for Ca, 0.069 Å for Al and 0.101 Å for O.", "The zero-point energy is 77.6 meV per atom, and the vibrational free energy, with it, is 55 meV per atom at 298 K, −23 at 600 K and −179 at 1000 K. At 298 K the entropy is 17.1 and the heat capacity at constant volume 17.7 J/(K·mol of atoms), which is 71% of 3R. These leave out anharmonicity and thermal expansion.", "Along (ζ, 0, 0), ζ = 0: 0 (×3), 38, 58, 71, 75, 82, 102, 123, 125, 136, 137 (×2), 142, 146, 153 (×2), 156, …, 920, 920, 930, 933, 934; ζ = 1/2*: 52, 56, 57, 67, 76, 79, 88, 110, 111, 115, 120, 123, 125, 130, 132, …, 918, 921, 929, 930, 932; ζ = 1: 58 (×2), 75, 76 (×2), 97, 100, 103, 109 (×2), 110, 117 (×2), 121 (×2), 128 (×2), 153 (×2), 153, 159 (×2), 162, …, 914, 919, 921, 926, 926 (×2).", "Along (ζ, ζ, 0), ζ = 0: as above; ζ = 1/4*: 40, 44, 51, 64, 72, 76, 81, 86, 108, 115, 124, 127, 130, 134, 136, …, 918, 923, 929, 931, 934; ζ = 1/2*: 48, 69, 70, 75, 86, 89, 93 (×2), 98, 115, 121, 125, 130, 132, 136, 136, …, 915, 921 (×2), 926, 928, 935.", "Along (0, 0, ζ), ζ = 0: 0 (×3), 38 (×2), 72, 75 (×2), 102, 123 (×2), 136 (×2), 137, 142, 146, 153 (×2), 156, 156, 159 (×2), 160, …, 917, 918, 923, 930 (×2), 935; ζ = 1/2*: 47 (×2), 58 (×2), 75, 81 (×2), 109, 112, 117, 121 (×2), 129, 133 (×2), 140, 140 (×2), 142, 152 (×2), 160, …, 915, 916, 923, 928 (×2), 932; ζ = 1: 58 (×2), 75, 76 (×2), 97, 100, 103, 109 (×2), 110, 117 (×2), 121 (×2), 128 (×2), 153 (×2), 153, 159 (×2), 162, …, 914, 919, 921, 926, 926 (×2)."]}, "run_times": {"this_calculation": ["r²SCAN single point, 139 runs: from 21 s (59 atoms, 32 k-points) to 3.8 min (118 atoms, 16 k-points) on 16 vCPUs, summing to 2.0 h.", "r²SCAN DFPT permittivity and Born charges with their ground state (59 atoms, 3×3×3 k-mesh, further k-points of its own for the field's response): 1.9 min on 16 vCPUs (Intel Xeon).", "phonopy, phonon spectrum and thermal properties from given force constants (59 atoms): 15 s on 4 vCPUs (AMD EPYC).", "phonopy, phonon dispersion from given force constants (59 atoms): 2 s on 4 vCPUs (AMD EPYC).", "Together these used 32 vCPU-hours."]}}